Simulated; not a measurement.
{"formula": "La2Ti2SiO9", "space_group": "C2/m", "property": "point defect", "of": {"defect": "F on O's site", "site": ["O", "8j", 0.1605, 0.2604, 0.4819]}, "method": {"name": "HSE06 supercell at one k-point, with the atoms held where r²SCAN left them after a search in PBEsol, and corrected for its size", "program": "VASP 6.6.1, with our DFT code for the band gap and the permittivities, and pydefect 0.10.1 for the correction"}, "notes": ["Charges from +1 to −1 were calculated, in a supercell of 84 atoms whose images lie 9.6 Å apart. There, at one mean-value k-point, away from Γ, VASP relaxed eleven defect structures with PBEsol, and then, with r²SCAN, the best at each charge that the defect held. A relaxation stops, often at its first step in the second functional, once it is predicted to gain under 4 meV more in the first or 8 meV in the second, and that gain is counted. One that runs out of steps may have up to 50 meV left. The size correction (after Kumagai and Oba) uses a static permittivity of 26 to 40 by axis. Of three sites it is on the one that is lowest at a charge of +1, by 0.74 and 0.81 eV in PBEsol. Its other charges were started only there, and on another site its levels may differ. Of the seven sites that O has, only three were calculated.", "Only the nearest neighbours are listed, so longer bonds may be left out.", "In such a compound of Ti, HSE06's gap may be too wide as well as too narrow, and the levels' depths err with it.", "The remaining notes are on the crystal's structure and ground state.", "In a wide-gap oxide of Ti, V, Nb, Ta, Mo or W, the gap in r²SCAN is typically 0 to 15% below the measured edge of absorption, by our tests."], "caution": "Some of these results are doubtful; see the notes after them.", "values": {"host_band_gap_eV": 4.25, "stable_charges": null, "transition_levels": [{"charges": "+1/0", "above_valence_band_eV": null, "below_conduction_band_eV": null}]}, "structure": {"cell": {"a": 17.025, "b": 5.744, "c": 7.66, "beta": 111.09}, "sites": [["La", "4i", 0.1057, 0, 0.6947], ["La", "4i", 0.2114, 0, 0.3042], ["Ti", "4g", 0, 0.2412, 0], ["Ti", "4i", 0.4187, 0, 0.5523], ["Si", "4i", 0.3382, 0, 0.0208], ["O", "4h", 0, 0.2783, 0.5], ["O", "4i", 0.0242, 0, 0.1779], ["O", "4i", 0.2451, 0, 0.8695], ["O", "4i", 0.3463, 0, 0.2368], ["O", "4i", 0.4726, 0, 0.814], ["O", "8j", 0.1169, 0.2576, 0.0126], ["O", "8j", 0.1605, 0.2604, 0.4819]], "relaxed_in": "r²SCAN", "starting_structure": "a measured one from the Crystallography Open Database"}, "ground_state": {"method": "r²SCAN", "program": "our DFT code", "energy_above_hull_meV_per_atom": 0, "magnetic_order": "none"}, "notes_on_the_results": {"notes": ["VASP then ran HSE06 on two of the defect's structures and on the perfect cell, with the atoms held. Those are the states that were stable in r²SCAN or might become so, and the hybrid hasn't tested any other charge. The valence-band top is the perfect cell's highest level, moved by r²SCAN's step from its k-point to the true top, and the gap of 4.3 eV is HSE06's by our DFT code.", "The study in r²SCAN has these doubts. An electron traps itself beside it by 0.36 eV, and in the perfect crystal by 0.62 eV, so the defect hardly binds it, and the energy and levels at a charge of 0 aren't counted. The hybrid ran only on its structures, so a level beside a charge of 0 isn't settled here either.", "As the Fermi level rises through the gap, the defect's charge seems to go from +1 to 0. (+1/0) isn't settled: at a charge of 0, the study in r²SCAN, with self-interaction taken out, traps its electron, and the hybrid binds it less than that study does, and by under 0.6 eV if at all, on a structure from that study. It isn't known whether the defect can turn negative.", "Counting from the valence-band top, the study from r²SCAN's energies, in the same gap, has (+1/0) at 3.90 eV. That study's energy at a charge of 0 isn't plain r²SCAN's, whose self-interaction tends to spread a carrier. The trapped electron's energy is taken from its orbital, as calculated in the same structure without that carrier. Not all of that study's levels are settled.", "At a charge of +1, it has 1 Ti at 2.14 Å, 3 La at 2.48 to 2.80 Å and 1 O at 2.52 Å, where O had 1 Ti at 1.88 Å, 3 La at 2.39 to 2.62 Å and 1 O at 2.59 Å.", "With self-interaction taken out, the study in r²SCAN traps an electron 0.36 eV from the conduction-band bottom, at a charge of 0. Methods can differ by half an eV or more on such a carrier, even on one structure.", "At a charge of −1 the extra electrons spread widely from each of the search's usual starting structures that settled in PBEsol, whose conduction band lies too low. So three distorted starting structures were relaxed again at a k-point where that band lies 0.10 eV higher. None gave a settled structure with those electrons localised in the gap. A DX centre isn't ruled out.", "These further numbers aren't settled. A state at a charge of 0 isn't counted, since a carrier is bound less than in r²SCAN with its self-interaction taken out. If it is counted, then by HSE06's own states, at +1 and 0, (+1/0) lies 0.26 eV below the conduction-band bottom.", "No starting structure put a second electron into the first one's distortion, so a state with two may lie lower than any here, which would deepen its level or add one."], "on_the_method": {"known_error": "Twenty donors' levels were 0.13 eV from measured ones on average, but the eight deeper than 0.1 eV were 0.3 off and the worst 1.2."}}, "run_times": {"this_property": ["Our DFT code, r²SCAN single point (28 atoms, 36 k-points): 7 s on 16 vCPUs (AMD EPYC).", "Our DFT code, HSE06 single point with band energies (28 atoms, 16 k-points, bands at 2 k-points): 2.2 min on 16 vCPUs (AMD EPYC).", "Our DFT code, r²SCAN single point with band energies (28 atoms, 60 k-points, bands at 4 k-points): 20 s on 4 vCPUs (AMD EPYC 9R45).", "Our DFT code, r²SCAN DFPT Γ-point phonons, permittivity and Born charges with their ground state (28 atoms, 36 k-points, further k-points of its own for the field's response): 93 s on 16 vCPUs (AMD EPYC).", "pydefect, finite-size charge corrections, 15 runs: 2 to 3 s each on 4 vCPUs, summing to 34 s.", "Its runs, timed or not, include those on the perfect crystal, and the semilocal search for the defect's structures."]}}